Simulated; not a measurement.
{"formula": "HgIn4As4Se", "space_group": "R3m", "property": "point defect", "of": {"defect": "As on Se's site"}, "method": {"name": "HSE06 supercell at one k-point, with the atoms held where r²SCAN+rVV10 left them after a search in PBEsol, and corrected for its size", "program": "VASP 6.6.1, with our DFT code for the band gap and the permittivities, our DFT code for the step to the valence-band top, and pydefect 0.10.1 for the correction", "known_error": "This sort of defect wasn't checked systematically, but donors' levels deeper than 0.1 eV were 0.3 eV from measured ones on average, and anion vacancies' 0.5 eV; those tests had no host whose gap r²SCAN closes. Any check of this hybrid's levels against measurement, here or in the notes, used r²SCAN's step from the supercell's highest filled level to the valence-band top. None was repeated with the hybrid's own step, which is used here. That step is calculated in our DFT code, and is taken to be the same in VASP."}, "notes": ["Charges from +1 to −1 were calculated, in a supercell of 70 atoms whose images lie 11.4 Å apart. There, at one mean-value k-point, away from Γ, VASP relaxed ten defect structures with PBEsol, and then, with r²SCAN+rVV10, the best at each charge that the defect held. A relaxation stops, often at its first step in the second functional, once it is predicted to gain under 4 meV more in the first or 8 meV in the second, and that gain is counted. One that runs out of steps may have up to 50 meV left. The size correction (after Kumagai and Oba) uses a static permittivity of 14.5 to 15.3 by axis, from our DFT code's perturbation theory with r²SCAN. That functional gives this crystal next to no gap, so the permittivity is a rough one, from a coarse k-mesh that avoids the points of high symmetry.", "A shallow level's depth isn't the hybrid's own, since the model takes its mass and permittivity from the study in r²SCAN."], "caution": "Some of these results are doubtful; see the notes after them.", "values": {"host_band_gap_eV": 0.3, "stable_charges": null, "transition_levels": [{"charges": "0/-1", "above_valence_band_eV": 0.03, "below_conduction_band_eV": 0.27, "kind": "shallow acceptor"}]}, "structure": {"cell": {"a": 4.304, "c": 52.931}, "sites": [["Hg", "3a", 0, 0, 0], ["In", "3a", 0, 0, 0.1972], ["In", "3a", 0, 0, 0.3978], ["In", "3a", 0, 0, 0.5965], ["In", "3a", 0, 0, 0.7975], ["As", "3a", 0, 0, 0.0483], ["As", "3a", 0, 0, 0.2471], ["As", "3a", 0, 0, 0.4477], ["As", "3a", 0, 0, 0.8474], ["Se", "3a", 0, 0, 0.6458]], "relaxed_in": "r²SCAN+rVV10", "starting_structure": "a calculated one, made by putting other elements into a structure from the Materials Project or the Crystallography Open Database and relaxing it with the learned potential PET-OMat"}, "ground_state": {"method": "r²SCAN+rVV10", "program": "our DFT code", "energy_above_hull_meV_per_atom": 10, "magnetic_order": "none"}, "notes_on_the_results": {"notes": ["VASP then ran HSE06 on three of the defect's structures and on the perfect cell, with the atoms held. Those are the states that were stable in r²SCAN or might become so, and the hybrid hasn't tested any other charge. The valence-band top is the perfect cell's highest level, moved by HSE06's own step from its k-point to the true top, and the gap of 0.3 eV is HSE06's by our DFT code. Spin–orbit coupling is left out, and may narrow that gap by up to a few tenths of an eV. The step from the perfect cell's highest filled level to the valence-band top is 0.23 eV, by two HSE06 runs in our DFT code on r²SCAN+rVV10's structures: the perfect supercell at its one k-point, and the crystal's own cell on a k-mesh. Having only one k-point shifts that level, usually downwards through the exact exchange, and counting the step from it cancels that error.", "The level (0/−1) is shallow: no deeper state of its hole was found, and a hydrogen-like model with a calculated band mass of 0.51 free-electron masses binds it by roughly 0.031 eV. It isn't known whether the defect can turn positive.", "Counting from the valence-band top, the study from r²SCAN+rVV10's energies, in the same gap, has (0/−1) shallow, about 0.031 eV from the valence-band top by a hydrogen-like model.", "At a charge of −1, it has 1 In at 2.56 Å and 3 Hg at 2.57 Å, where Se had 1 In at 2.60 Å and 3 Hg at 2.72 Å.", "In HSE06 some of the charge is in a band at a charge of 0, so that state is left out.", "These further numbers aren't settled. A state at a charge of 0 isn't counted, since some of the charge is in a band. If it is counted, then by HSE06's own states, at +1, 0 and −1, (0/−1) lies 0.05 eV above the valence-band top. The energy of so spread a hole depends on the cell. At its one k-point, the perfect crystal's highest filled level lies 0.23 eV below the valence-band top, and the hole gains up to 0.07 eV by exchange with itself.", "With so narrow a gap in r²SCAN the bands are far from parabolic, so the band mass is rough, and so is a shallow level's depth. Only the nearest neighbours are listed, so longer bonds may be left out.", "With two or more holes, this defect may have a lower structure than the search found, since the atoms around it can then bond or move in more ways than were tried. So the values that this is likeliest to change aren't given, and the others are for the structures that were found.", "The remaining notes are on the crystal's structure and ground state.", "The ground state's bands, in r²SCAN+rVV10, touch or overlap only slightly, and that functional can close a real gap."]}, "run_times": {"this_property": ["Our DFT code, r²SCAN single point, 2 runs (10 atoms): 14 s (49 k-points) and 35 s (361 k-points) on 4 vCPUs (AMD EPYC).", "Our DFT code, r²SCAN single point with band energies, 2 runs (10 atoms, 196 k-points): 16 s (bands at 88 k-points) and 42 s (bands at 280 k-points) on 16 vCPUs (AMD EPYC).", "Our DFT code, r²SCAN single point with band energies (10 atoms, 196 k-points, bands at 3 k-points): 23 s on 4 vCPUs (AMD EPYC).", "Our DFT code, HSE06 single point (10 atoms, 64 k-points): 71 s on 16 vCPUs (AMD EPYC).", "Our DFT code, HSE06 single point with band energies, 2 runs (10 atoms, 64 k-points, bands at 3 k-points): 86 s to 1.9 min each on 16 vCPUs (AMD EPYC).", "Our DFT code, r²SCAN single point with band energies (10 atoms, 100 k-points, bands at 4 k-points): 10 s on 4 vCPUs (AMD EPYC).", "Our DFT code, r²SCAN DFPT permittivity and Born charges with their ground state (10 atoms, 25 k-points): 10 min on 4 vCPUs (Intel Xeon Platinum 8488C).", "Our DFT code, r²SCAN DFPT Γ-point phonons with their ground state (10 atoms, 25 k-points): 34 min on 4 vCPUs (AMD EPYC).", "pydefect, finite-size charge corrections, 11 runs: 2 to 3 s each on 4 vCPUs, summing to 27 s.", "Our DFT code, HSE06 single point of the perfect supercell for the step to the valence-band top (70 atoms, 1 k-point): 47 s on 16 vCPUs (Intel Xeon).", "Our DFT code, HSE06 single point with band edges for the step to the valence-band top (10 atoms, 98 k-points): 43 s on 16 vCPUs (Intel Xeon).", "Its runs, timed or not, include those on the perfect crystal, and the semilocal search for the defect's structures."]}}